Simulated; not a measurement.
{"formula": "Fe(SO4)F", "space_group": "P-1", "property": "band gap", "method": {"name": "HSE06, without phonons or spin–orbit coupling", "program": "dft", "known_error": "In our tests on 44 magnetic insulators of 3d metals, HSE06 missed the measured gap, mostly an edge of absorption, by 0.7 eV on average, and was usually too wide."}, "notes": ["Whether the gap is direct is judged in the zone of the magnetic cell, which is twice as large as the crystal's primitive cell and folds its bands.", "Excitations within a partly filled d shell can absorb light far below this gap.", "The remaining notes are on the crystal's structure and ground state.", "r²SCAN+U can choose the wrong magnetic order, or give one to a crystal that really has none."], "values": {"band_gap_eV": 3.79, "gap_type": "indirect, but nearly direct", "least_direct_gap_eV": 3.81, "sizes_of_the_largest_moments_within_atomic_spheres_μB": {"Fe": 4.08}}, "measured": ["Measured on FeSO4F (C2/c): ordered moment 4.32 μB (for Fe, at 2 K, by neutron diffraction).", "Measured on FeSO4F (C2/c): ordered moment 4.32 μB (for Fe, 2 K, neutron powder diffraction)."], "structure": {"cell": {"a": 5.185, "b": 5.148, "c": 7.374, "alpha": 68.37, "beta": 68.73, "gamma": 84.44}, "sites": [["Fe", "1a", 0, 0, 0], ["Fe", "1g", 0, 0.5, 0.5], ["S", "2i", 0.3624, 0.0719, 0.262], ["O", "2i", 0.2429, 0.2086, 0.4162], ["O", "2i", 0.2249, 0.1639, 0.1059], ["O", "2i", 0.3409, 0.8458, 0.8421], ["O", "2i", 0.3305, 0.7651, 0.3705], ["F", "2i", 0.0597, 0.3465, 0.7634]], "relaxed_in": "r²SCAN+U (U = 2.5 eV on Fe)", "starting_structure": "a calculated one from the Materials Project"}, "ground_state": {"method": "r²SCAN+U", "program": "dft", "energy_above_hull_meV_per_atom": 0, "band_gap_eV": 2.66, "magnetic_order": "antiferromagnetic"}, "run_times": {"this_property": ["HSE06 single point with band energies (28 atoms, 3×3×3 k-mesh, bands at 10 k-points, spin-polarised): 72 s on 16 vCPUs (AMD EPYC)."]}}